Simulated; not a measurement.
{"formula": "Cu2InGaS4", "space_group": "I-4", "property": "refractive index and optical absorption", "method": {"name": "r²SCAN by independent particles, moved to HSE06's gap, without excitons, local fields, phonons or spin–orbit coupling", "program": "dft", "known_error": "In our tests on 54 crystals with direct gaps over 1.2 eV, it missed the refractive index measured below the gap by 3% on average, while Abbe numbers were about a quarter too high, and absorption near the edge was often only half the measured."}, "notes": ["The onsets share the error of HSE06's gap. In our tests on 80 compounds of Cu or Ag, HSE06 missed the measured gap by 0.35 eV on average, and was usually too narrow.", "The remaining notes are on the crystal's structure and ground state.", "r²SCAN puts Cu's and Ag's filled d levels too high, so such a compound's gap is typically 0.6 to 1.1 eV too narrow, and can close."], "caution": "Some of these results are doubtful; see the notes after them.", "structure": {"cell": {"a": 5.416, "c": 10.839}, "sites": [["Cu", "2a", 0, 0, 0], ["Cu", "2c", 0, 0.5, 0.25], ["In", "2b", 0, 0, 0.5], ["Ga", "2d", 0, 0.5, 0.75], ["S", "8g", 0.2342, 0.2363, 0.8685]], "relaxed_in": "r²SCAN", "starting_structure": "a calculated one from the Open Quantum Materials Database"}, "values": {"refractive_index_at_long_wavelengths": 2.62, "electronic_permittivity": 6.89, "refractive_index_at_589_nm": 2.88, "refractive_index_at_589_nm_by_polarisation": {"across c": 2.9, "along c": 2.84}, "birefringence_at_long_wavelengths": 0.022, "birefringence_at_589_nm": 0.054, "abbe_number": null, "onset_of_direct_absorption_at_1_per_μm_eV": 1.72, "onset_above_band_gap_eV": 0.05, "onset_of_direct_absorption_at_10_per_μm_eV": 2.88, "direct_absorption_at_589_nm_per_μm": 4.9, "efficiency_of_an_ideal_solar_cell_0.5_μm_thick_by_direct_absorption_percent": 27.6}, "ground_state": {"method": "r²SCAN", "program": "dft", "energy_above_hull_meV_per_atom": 4, "magnetic_order": "none"}, "notes_on_the_results": {"notes": ["Every transition is moved up by 0.88 eV, which makes the least direct gap 1.67 eV, as in HSE06. That is also its band gap.", "The transition across r²SCAN's least direct gap, at Γ, is allowed: its Kane energy 2|p|²/m is 1.3 eV, as a mean over polarisations (0.00 across c and 3.9 along c). Another strong transition lies only 0.05 eV higher, and isn't counted.", "The polarisations' onsets lie close together: their spread, from where one reaches 1 per μm to where all do, is 0.04 eV.", "Up to 9 eV, the mean ε₂, smoothed, has peaks of 5.2 at 3.3 eV, 6.6 at 5.3 eV and 9.6 at 6.5 eV.", "Light of 589 nm lies above the direct gap, so the index there is the real part of a complex one, which we haven't tested and which can change fast with the wavelength. The mean index rises by 0.0107 from 656 to 486 nm, for an Abbe number of 175.1, which doesn't count, since the crystal absorbs at or near those wavelengths.", "Sunlight (AM1.5G) offers 23.2 mA/cm² above the band gap of 1.67 eV, of which a film 500 nm thick on a mirror, with no reflection at its front, absorbs 21.8. With only the radiative loss of a perfect absorber with that gap, a film's efficiency would be 27.6%. That is as uncertain as the absorption near the edge.", "The shift exceeds the gap that it corrects, so the strength of the absorption near the edge is uncertain."]}, "run_times": {"this_property": ["HSE06 single point (8 atoms, 5×5×5 k-mesh): 43 s on 16 vCPUs (AMD EPYC).", "r²SCAN single point with independent-particle optics, 2 runs (8 atoms, 200 k-points): 10 s (1 k-point for the optics, 12 empty bands) and 2.5 min (32 empty bands) on 4 vCPUs (AMD EPYC).", "Together these used 22 vCPU-minutes."]}}